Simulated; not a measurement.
{"formula": "BaMnIrO6", "space_group": "P312", "property": "piezoelectric response", "method": {"name": "r²SCAN+U (U = 1.7 eV on Mn), from the Berry phases and stresses of strained cells, the Born charges and the vibrations at Γ, at 0 K, with those charges from Berry phases, and with the electronic permittivity in HSE06, in its magnetic order", "program": "dft", "known_error": "In our tests of r²SCAN on three crystals like wurtzite, d₃₃ was 2 to 20% from the measured one, and a soft crystal's coefficients, or those whose electrons' and atoms' parts largely cancel, can be much further off; none of those tests was on a magnet."}, "notes": ["Perturbation theory here doesn't take r²SCAN with spin, so the electronic permittivity, on which k² and g rest in part, is HSE06's. In our tests HSE06's electronic permittivity was 5% below the measured one in MnO, and 7 to 25% below PBEsol+U's in four oxides.", "The coefficients are the independent ones of one domain, in Voigt's notation, with x along a and y in the plane of a and b. e is for a held strain, and d for a free crystal. Both change sign in the inverted crystal.", "The values leave out spin–orbit coupling.", "The remaining notes are on the crystal's structure and ground state.", "The magnetic orders were compared without spin–orbit coupling, which is strong on Ir, and can change which is lowest.", "r²SCAN+U can choose the wrong magnetic order, or give one to a crystal that really has none."], "caution": "Some of these results are doubtful; see the notes after them.", "values": {"largest_longitudinal_e_C_per_m2": 0.06, "largest_longitudinal_d_pC_per_N": 0.2, "largest_shear_d_pC_per_N": 5.0, "size_of_hydrostatic_d_pC_per_N": 0.0, "largest_longitudinal_g_mV_m_per_N": 1.5, "largest_thickness_coupling_k2_percent": 0.0, "largest_shear_thickness_coupling_k2_percent": 0.2, "largest_clamped_film_e31f_C_per_m2": 0.22, "largest_harvesting_figure_GPa": 0.31, "e_C_per_m2": {"e14": -0.17, "e22": 0.06}, "d_pC_per_N": {"d14": -5.0, "d22": -0.2}, "elastic_constants_GPa": {"C11": 200, "C12": 97.5, "C13": 62.5, "C33": 122, "C44": 35.8, "C15": -15.9}}, "structure": {"cell": {"a": 5.111, "c": 5.752}, "sites": [["Ba", "1a", 0, 0, 0], ["Mn", "1d", "1/3", "2/3", 0.5], ["Ir", "1f", "2/3", "1/3", 0.5], ["O", "6l", 0.0043, 0.384, 0.6838]], "relaxed_in": "r²SCAN+U (U = 1.7 eV on Mn)", "starting_structure": "a calculated one from the Alexandria database"}, "ground_state": {"method": "r²SCAN+U", "program": "dft", "energy_above_hull_meV_per_atom": 0, "magnetic_order": "antiferromagnetic"}, "notes_on_the_results": {"notes": ["The longitudinal e is largest in size along the lattice's [1 −1 0], at +0.06 C/m². Of that, +0.22 comes from the electrons with the atoms held, and −0.16 from the atoms' shifts, to which the vibration at 462 cm⁻¹ (79% O and 18% Mn, by kinetic energy) gives −0.27.", "A plate's most nearly longitudinal thickness vibration has a coupling k² of under 0.1%, however the plate is cut. A shear thickness vibration's k² is up to 0.2%, with the normal along (x, y, z) = (0.73, 0.00, 0.68). Its motion is along (x, y, z) = (0.00, 1.00, 0.00), with an e of 0.12 C/m² in size and a stiffness at zero field of 59.9 GPa. The static permittivity along that normal is 14.3.", "In a film that its substrate holds in the plane, the transverse coefficient e₃₁,f, which is the charge on its faces for a stretch in the plane, is up to 0.22 C/m² in size, with the film's normal along the lattice's [1 −1 0]. With that normal, e₃₁,f is −0.22 C/m² for a stretch along (x, y, z) = (0.39, 0.67, 0.64), against +0.12 for one across that. Of the −0.22, −0.09 comes from the electrons with the atoms held, and −0.13 from the atoms' shifts, to which the vibration at 349 cm⁻¹ (60% Mn, 27% O and 12% Ir, by kinetic energy) gives −0.18. The harvesting figure e₃₁,f²/ε is up to 0.31 GPa, with the normal along the lattice's [1 −1 0], where the film's relative permittivity is 17.7.", "In size, the largest longitudinal d is 0.2 pC/N, along the lattice's [1 −1 0]. The largest voltage coefficient g of a plate with electrodes on its faces, which is d over the free crystal's permittivity, both along its normal, is 1.5 mV m/N, along the lattice's [1 −1 0]. The largest shear coefficient of any cut is 5.0 pC/N in size, with the field along the lattice's [1 −1 0], and the shear in the plane normal to the field. The crystal isn't polar, so an equal pressure on all sides gives no polarisation.", "The electrons' and the atoms' parts largely cancel, so e and the figures that follow from it are rough.", "For comparison, the crystal was relaxed again and calculated wholly in PBEsol, with a U of 2.5 eV on Ir and 3.9 eV on Mn. Its volume there is 1.2% smaller. Its gap on the k-mesh is then 0.44 eV. That gives a largest longitudinal e of 0.07 C/m² and d of 0.0 pC/N. That relaxation, and any run in PBEsol with phonons or Berry phases, count in this record's times, but not in its values.", "The remaining notes are on the crystal's structure and ground state.", "The crystal has moments on Ir, which has no U, and in our tests on such compounds the gap in r²SCAN+U was typically a third of HSE06's."]}, "run_times": {"this_property": ["r²SCAN+U finite-difference Γ-point phonons with their ground state (18 atoms, 256 k-points, spin-polarised): 12 min on 16 vCPUs (Intel Xeon).", "r²SCAN+U single point with Berry-phase polarisation, 15 runs (18 atoms, spin-polarised): from 13 s to 61 s (both of those: 256 k-points) on 16 vCPUs (AMD EPYC), summing to 10 min.", "HSE06 single point (18 atoms, 48 k-points, spin-polarised): 39 s on 16 vCPUs (AMD EPYC).", "HSE06 DFPT permittivity and Born charges with their ground state (18 atoms, 48 k-points, further k-points of its own for the field's response, spin-polarised): 3.7 min on 32 vCPUs (AMD EPYC).", "PBEsol+U single point, 12 runs (18 atoms, spin-polarised): from 9 s (32 k-points, light settings) to 38 s (48 k-points) on 4 vCPUs (AMD EPYC), summing to 3.7 min.", "PBEsol+U single point (18 atoms, 256 k-points, spin-polarised): 14 s on 16 vCPUs (AMD EPYC).", "PBEsol+U search for the lowest filling of the orbitals, 2 runs (18 atoms, 12 k-points, spin-polarised, light settings): 7 to 10 s each on 4 vCPUs (AMD EPYC).", "PBEsol+U relaxation (18 atoms, 75 k-points, spin-polarised, 5 steps): 12 s on 16 vCPUs (AMD EPYC).", "PBEsol+U single point with band energies, 3 runs (18 atoms, 256 k-points, spin-polarised): from 14 s (bands at 16 k-points) to 28 s (bands at 87 k-points) on 16 vCPUs (AMD EPYC), summing to 63 s.", "PBEsol+U DFPT Γ-point phonons, permittivity and Born charges with their ground state (18 atoms, 256 k-points, further k-points of its own for the field's response, spin-polarised): 2.5 min on 16 vCPUs (AMD EPYC).", "PBEsol+U single point with Berry-phase polarisation, 5 runs (18 atoms, 324 k-points, spin-polarised): 13 to 27 s each on 16 vCPUs (AMD EPYC), summing to 1.9 min.", "Together these used 9.9 vCPU-hours."]}}